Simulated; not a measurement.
{"material": "Fd-3m ScNi₂(100) on P2₁/m NbSe₃(001)", "family": "joints between two conductors", "design": {"substrate": "NbSe3", "film": "ScNi2", "fit": 1}, "method": "One abrupt interface between two stoichiometric slabs in vacuum, at 0 K, with the film strained to the substrate. Indices are on the axes of each space group's standard setting. Each crystal was relaxed beforehand in r²SCAN+rVV10 in VASP. The learned potential PET-MAD ranked its faces and endings, and with D3 chose the arrangement, and but for magnetic metals and some other magnets set the film's thinning and inner displacements and each slab's far face, which DFT holds as they are. r²SCAN+rVV10 in our DFT code (PAW, 480 eV, dipole correction) relaxed up to 6 Å on each side of the interface, and the same atoms of each slab alone, for up to three pairs of endings. The values are those of the pair with the highest work of separation less the cost of its two cuts, which is the potential's less what the bare slabs gain in DFT.", "check_against_measurements": {"summary": "The works were compared with published values for 30 pairs. The 6 pairs of solid elements, whose values rest on estimated surface energies, were 0.27 J/m² off (root mean square), but the 24 of a metal on a carbide, nitride or boride, mostly measured as liquid drops and then raised by 28% (the median by which the solid metals' calculated surface energies exceed their liquids' measured surface tensions), were 1.3 J/m² too high on average, and their differences hardly beat predicting none (1.15 against 1.26 J/m²). The work functions of 41 faces, nearly all of elements, were 0.31 eV off, and 0.11 eV too low on average. Works between other compounds, and the distance, are unchecked. About a fifth of the library was added after this comparison: most of its magnets, ordered alloys and semimetals, every crystal of over 24 atoms, and those with Pr, Nd or a noble gas.", "properties": {"work of separation": {"bar": "missed, with an error in a change of 1.18 J/m², against a bar of 0.45 and 1.44 for predicting no change", "least_change_taken_as_resolved": "1.45 J/m²"}, "contact potential": {"bar": "missed, with an error in a change of 0.41 eV, against a bar of 0.30 and 0.82 for predicting no change", "least_change_taken_as_resolved": "0.45 eV"}}}, "warnings": ["Nothing tests how far the two crystals would react in time, or whether this interface could be grown. Other faces, endings or oxygen contents can give very different values."], "caution": "Some of these results are doubtful; see the notes after them.", "substrate": {"formula": "NbSe3", "space_group": "P2_1/m", "lattice_lengths_A": [10.082, 3.496, 15.575], "face": "(001)", "cells_in_the_ending": 1, "outer_planes_before_relaxing": "Se₃, Nb at 0.8 Å, Nb at 2.0 Å, Se₃ at 2.6 Å", "on_the_relaxed_bare_face": "each element's outermost atom lies at a depth of 0.0 Å for Se and 1.7 Å for Nb", "bare_work_function_eV": 4.81}, "film": {"formula": "ScNi2", "space_group": "Fd-3m", "lattice_lengths_A": [6.838, 6.838, 6.838], "face": "(100)", "cells_in_the_ending": 1, "outer_planes_before_relaxing": "Sc, Ni₂ at 0.9 Å, Sc at 1.7 Å, Ni₂ at 2.6 Å", "on_the_relaxed_bare_face": "each element's outermost atom lies at a depth of 0.0 Å for Sc and 0.8 Å for Ni", "note": "The lattice lengths are the unstrained crystal's, and the bare levels the strained film's.", "bare_work_function_eV": 3.34}, "fit": "3 cells of ScNi₂(100) on 2 of NbSe₃(001), with [001] along [010], in 70.5 Å² and 111 atoms; the film is strained by +2.3% and −1.7% in the plane and −0.1% along its normal", "values": {"work_of_separation_J_per_m2": 2.55, "shortest_distance_across_A": 2.3, "contact_potential_eV": -1.47}, "standard_errors": {}, "definitions": {"work_of_separation_J_per_m2": "The energy to part the interface into two relaxed slabs, with the film still strained.", "shortest_distance_across_A": "The shortest distance between an atom of the substrate and one of the film.", "contact_potential_eV": "The film's work function less the substrate's, on the bare faces that join."}, "search": ["the learned potential PET-MAD, with D3's dispersion, relaxed 64 placings of 6 pairs of endings, and has a work of separation of 2.79 J/m² for this one", "NbSe₃ ends, before relaxing and in one cell of its face, in Se₃, Nb at 0.8 Å, Nb at 2.0 Å, Se₃ at 2.6 Å", "ScNi₂ ends, before relaxing and in one cell of its face, in Sc, Ni₂ at 0.9 Å, Sc at 1.7 Å, Ni₂ at 2.6 Å"], "other_endings": ["in the same DFT with ScNi₂ ending in Ni₂, Sc at 0.9 Å, Ni₂ at 1.7 Å, Sc at 2.6 Å, which ranks 0.22 J/m² behind: contact potential −0.49 eV and work of separation 2.31 J/m², with a bare work function of 4.32 eV for ScNi₂ and Ni–Se nearest across (its joined cell's furthest atom, of Se, moved 1.88 Å; less sure, for a rearranged joined cell, a rearranged bare slab and the start of a reaction or of mixing)", "in the same DFT with ScNi₂ ending in Ni, Sc at 0.9 Å, Ni₂ at 1.7 Å, Sc at 2.6 Å (the cut goes through a plane of Ni₂, and leaves it partly filled, with Ni), which ranks 0.25 J/m² behind: contact potential −0.93 eV and work of separation 2.52 J/m², with a bare work function of 3.88 eV for ScNi₂ and Ni–Se nearest across (its joined cell's furthest atom, of Se, moved 1.79 Å; less sure, for a rearranged joined cell, a rearranged bare slab and the start of a reaction or of mixing)"], "bonding": "shortest distance across 2.30 Å (Ni–Se, the film's atom first); contacts within 1.17 times their covalent radii and 0.7 Å of both atoms' shortest: Ni–Se 11.3 per nm² at 2.30–2.74 Å, Sc–Se 18.4 per nm² at 2.58–3.03 Å, Sc–Nb 1.4 per nm² at 3.14 Å", "structure": {"cell_A": [[-6.992, 0.0, 0.0], [-3.496, -10.082, 0.0], [0.0, 0.0, 40.32]], "symbols": "Se Se Se Nb Nb Se Se Se Se Se Se Nb Nb Se Se Se Se Se Se Nb Nb Se Se Se Se Se Se Nb Nb Se Se Se Se Se Se Nb Nb Se Se Se Se Se Se Nb Nb Se Se Se Ni Ni Sc Ni Ni Sc Ni Ni Sc Ni Ni Sc Ni Ni Sc Ni Ni Sc Ni Ni Sc Ni Ni Sc Ni Ni Sc Ni Ni Sc Ni Ni Sc Ni Ni Sc Ni Ni Sc Ni Ni Sc Ni Ni Sc Ni Ni Sc Ni Ni Sc Ni Ni Sc Ni Ni Sc Ni Ni Sc Ni Ni Sc", "substrate_atoms": 48, "positions_from_the_learned_potential_A": [[-4.37, -8.29, 7.27], [-4.37, -1.31, 7.9], [-6.12, -4.16, 8.03], [-6.12, -9.53, 8.67], [-4.37, -3.29, 9.81], [-4.37, -8.59, 10.39], [-6.11, -5.25, 10.2], [-6.12, -1.47, 10.6], [-4.37, -3.34, 12.56], [-4.37, -9.61, 12.86], [-6.12, -6.23, 12.86], [-6.12, -1.49, 13.32], [-4.37, -5.35, 14.63], [-4.37, -0.61, 15.09], [-6.12, -3.46, 15.25], [-6.12, -7.08, 15.65], [-4.39, -5.14, 17.38], [-6.1, -1.94, 18.28], [-4.38, -8.68, 17.89], [-5.98, -6.83, 18.52], [-4.19, -3.29, 19.1], [-6.98, -1.95, 21.6], [-4.1, -7.65, 20.67], [-6.18, -4.99, 20.51], [-7.87, -8.29, 7.27], [-0.88, -1.31, 7.9], [-2.62, -4.16, 8.03], [-9.61, -9.53, 8.67], [-7.86, -3.29, 9.81], [-7.87, -8.59, 10.39], [-2.62, -5.25, 10.2], [-2.62, -1.47, 10.6], [-7.87, -3.34, 12.56], [-7.87, -9.61, 12.86], [-2.62, -6.23, 12.86], [-2.62, -1.49, 13.32], [-7.87, -5.35, 14.63], [-0.87, -0.61, 15.09], [-2.62, -3.46, 15.25], [-2.62, -7.08, 15.65], [-7.86, -5.12, 17.65], [-2.55, -2.04, 17.71], [-7.87, -8.52, 18.33], [-2.74, -6.8, 18.5], [-1.1, -3.06, 19.49], [-3.04, -1.64, 20.83], [-7.4, -8.73, 21.62], [-2.69, -4.89, 20.47], [-0.31, -0.54, 33.05], [-5.6, -2.13, 33.05], [-1.21, -3.02, 32.5], [-7.33, -5.54, 31.49], [-5.59, -3.85, 31.49], [-6.46, -1.34, 30.71], [-7.34, -3.85, 29.84], [-2.08, -2.18, 29.84], [-4.71, -3.02, 29.01], [-7.33, -2.17, 28.14], [-2.09, -3.85, 28.14], [-6.46, -4.7, 27.3], [-0.33, -0.47, 26.46], [-5.58, -2.19, 26.45], [-1.2, -3.01, 25.6], [-7.36, -5.55, 24.69], [-5.54, -3.92, 24.75], [-6.41, -1.26, 24.03], [-7.34, -3.77, 23.16], [-2.14, -2.23, 23.02], [-4.71, -3.27, 22.15], [-3.81, -3.9, 33.05], [-2.11, -5.49, 33.05], [-4.71, -6.38, 32.5], [-3.83, -8.9, 31.49], [-9.09, -7.22, 31.49], [-2.96, -4.7, 30.71], [-3.84, -7.21, 29.84], [-5.57, -5.54, 29.84], [-8.2, -6.38, 29.01], [-3.84, -5.53, 28.14], [-5.58, -7.22, 28.14], [-2.98, -8.05, 27.3], [-3.82, -3.85, 26.45], [-2.07, -5.53, 26.46], [-4.71, -6.36, 25.6], [-3.9, -8.88, 24.71], [-9.16, -7.19, 24.75], [-2.92, -4.74, 23.99], [-3.85, -7.2, 22.98], [-5.62, -5.56, 22.99], [-8.13, -6.27, 22.05], [-7.31, -7.26, 33.05], [-5.6, -8.85, 33.05], [-8.2, -9.74, 32.5], [-3.83, -2.18, 31.49], [-2.09, -0.49, 31.49], [-6.46, -8.06, 30.71], [-3.84, -0.49, 29.84], [-9.07, -8.9, 29.84], [-4.71, -9.74, 29.01], [-7.33, -8.9, 28.14], [-5.58, -0.49, 28.14], [-2.96, -1.35, 27.3], [-7.34, -7.21, 26.44], [-5.59, -8.9, 26.45], [-8.18, -9.71, 25.63], [-3.85, -2.2, 24.73], [-2.07, -0.54, 24.77], [-6.43, -8.02, 24.0], [-3.83, -0.47, 23.14], [-9.13, -8.92, 23.16], [-4.88, -9.77, 21.99]], "relaxed_positions_A": [[-4.37, -8.29, 7.27], [-4.37, -1.31, 7.9], [-6.12, -4.16, 8.03], [-6.12, -9.53, 8.67], [-4.37, -3.29, 9.81], [-4.37, -8.59, 10.39], [-6.11, -5.25, 10.2], [-6.12, -1.47, 10.6], [-4.37, -3.34, 12.56], [-4.37, -9.61, 12.86], [-6.12, -6.23, 12.86], [-6.12, -1.49, 13.32], [-4.37, -5.35, 14.63], [-4.37, -0.61, 15.09], [-6.12, -3.46, 15.25], [-6.12, -7.08, 15.65], [-4.39, -5.11, 17.37], [-6.08, -1.88, 18.33], [-4.37, -8.65, 17.83], [-5.96, -6.79, 18.55], [-4.18, -3.24, 19.07], [-6.92, -1.88, 21.64], [-4.2, -7.69, 20.66], [-6.16, -4.96, 20.54], [-7.87, -8.29, 7.27], [-0.88, -1.31, 7.9], [-2.62, -4.16, 8.03], [-9.61, -9.53, 8.67], [-7.86, -3.29, 9.81], [-7.87, -8.59, 10.39], [-2.62, -5.25, 10.2], [-2.62, -1.47, 10.6], [-7.87, -3.34, 12.56], [-7.87, -9.61, 12.86], [-2.62, -6.23, 12.86], [-2.62, -1.49, 13.32], [-7.87, -5.35, 14.63], [-0.87, -0.61, 15.09], [-2.62, -3.46, 15.25], [-2.62, -7.08, 15.65], [-7.86, -5.08, 17.72], [-2.49, -1.95, 17.78], [-7.86, -8.45, 18.39], [-2.77, -6.79, 18.52], [-1.11, -3.08, 19.58], [-3.04, -1.64, 20.86], [-7.48, -8.75, 21.66], [-2.72, -4.91, 20.55], [-0.33, -0.55, 33.11], [-5.62, -2.14, 33.11], [-1.23, -3.03, 32.55], [-7.35, -5.55, 31.54], [-5.61, -3.87, 31.55], [-6.48, -1.35, 30.77], [-7.36, -3.86, 29.89], [-2.1, -2.19, 29.9], [-4.73, -3.03, 29.06], [-7.35, -2.19, 28.2], [-2.11, -3.87, 28.2], [-6.49, -4.7, 27.36], [-0.35, -0.47, 26.51], [-5.59, -2.2, 26.5], [-1.21, -3.02, 25.63], [-7.38, -5.55, 24.72], [-5.56, -3.92, 24.79], [-6.44, -1.26, 24.1], [-7.33, -3.76, 23.16], [-2.15, -2.24, 23.05], [-4.67, -3.27, 22.18], [-3.83, -3.91, 33.11], [-2.13, -5.5, 33.11], [-4.73, -6.39, 32.55], [-3.85, -8.91, 31.54], [-9.1, -7.23, 31.55], [-2.98, -4.71, 30.77], [-3.86, -7.22, 29.89], [-5.59, -5.55, 29.9], [-8.22, -6.39, 29.06], [-3.85, -5.55, 28.2], [-5.6, -7.23, 28.2], [-2.99, -8.05, 27.35], [-3.84, -3.86, 26.5], [-2.09, -5.54, 26.5], [-4.75, -6.36, 25.65], [-3.93, -8.87, 24.76], [-9.18, -7.21, 24.78], [-2.91, -4.77, 24.05], [-3.89, -7.24, 23.0], [-5.57, -5.6, 23.1], [-8.02, -6.19, 22.05], [-7.32, -7.27, 33.11], [-5.62, -8.86, 33.11], [-8.22, -9.75, 32.55], [-3.85, -2.19, 31.54], [-2.11, -0.5, 31.55], [-6.48, -8.07, 30.77], [-3.86, -0.5, 29.89], [-9.09, -8.91, 29.9], [-4.73, -9.75, 29.06], [-7.35, -8.91, 28.2], [-5.6, -0.51, 28.2], [-2.97, -1.36, 27.36], [-7.36, -7.21, 26.48], [-5.61, -8.92, 26.51], [-8.19, -9.72, 25.69], [-3.85, -2.22, 24.77], [-2.09, -0.56, 24.82], [-6.46, -8.05, 24.04], [-3.85, -0.47, 23.2], [-9.15, -8.95, 23.22], [-4.93, -9.79, 21.99]], "largest_force_eV_per_A": 0.049}, "notes_on_the_results": {"warnings": ["The joined cell has rearranged, moving an atom of Se in NbSe₃ by 1.9 Å, and another search could end elsewhere.", "The crystals have begun to react or mix, and the values include that. These atoms have lost at least half of their shortest bonds to their own crystal, and are bonded to the other: 2 Se of NbSe₃ (from Nb to Ni).", "Alone, the slab of NbSe₃ has rearranged, moving an atom of Se by 1.5 Å. Its bare levels are that slab's, and the work is measured against it."]}, "run_times": ["structure search with the learned potential PET-MAD and D3 (111 atoms): 406 s on 16 vCPUs (AMD EPYC).", "r²SCAN+rVV10 relaxation of a slab in our DFT code, 7 runs (48 to 111 atoms): 59 to 706 s each on 16 vCPUs (AMD EPYC).", "r²SCAN+rVV10 single point of a slab in our DFT code, 7 runs (48 to 111 atoms): 56 to 394 s each on 16 vCPUs (AMD EPYC, Intel Xeon)."]}